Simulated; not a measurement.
{"formula": "Sc4IrPd2Ag", "space_group": "R-3m", "property": "plasma frequency and Fermi velocity", "method": {"name": "r²SCAN", "program": "The DFT code and BoltzTraP2 26.3.1", "known_error": "In our tests on 28 metals, its plasma frequencies missed the measured ones by 13% in the median and were mostly too high, most of all in the magnets Fe and FeSn, at 1.7 and 2.6 times the measured."}, "notes": ["BoltzTraP2 interpolated the bands from 144 irreducible k-points. The sums over the Fermi surface are at 300 K, without spin–orbit coupling. The plasma frequency is Drude's, unscreened. All electrons are taken to have one mean free path λ, which isn't calculated. Correlations that make electrons heavier are left out."], "structure": {"cell": {"a": 4.661, "c": 22.995}, "sites": [["Sc", "6c", 0, 0, 0.1198], ["Sc", "6c", 0, 0, 0.371], ["Ir", "3a", 0, 0, 0], ["Pd", "6c", 0, 0, 0.2501], ["Ag", "3b", 0, 0, 0.5]], "relaxed_in": "r²SCAN", "starting_structure": "a calculated one from the Alexandria database"}, "values": {"plasma_frequency_eV": 4.74, "rms_fermi_velocity_1e5_m_per_s": 5.55, "resistivity_times_mean_free_path_1e-16_ohm_m2": 12.9, "lowest_plasma_frequency_eV": 4.61, "highest_plasma_frequency_eV": 4.8, "resistivity_times_mean_free_path_along_best_axis_1e-16_ohm_m2": 12.6, "resistivity_times_mean_free_path_along_worst_axis_1e-16_ohm_m2": 13.5}, "ground_state": {"method": "r²SCAN", "program": "dft", "energy_above_hull_meV_per_atom": 6, "magnetic_order": "none"}, "notes_on_the_results": {"notes": ["The plasma frequency is 4.80 eV in the ab plane and 4.61 along c, with a root mean square of 4.74. On their own k-mesh, these sums have 0.50 states per eV and atom at the Fermi level.", "The resistivity times λ is 12.6 × 10⁻¹⁶ Ω m² in the ab plane and 13.5 along c, with a harmonic mean of 12.9."]}, "run_times": {"this_property": ["r²SCAN single point with band energies, 2 runs (8 atoms, 338 k-points): 12 s (bands at 58 k-points) and 23 s (bands at 144 k-points) on 4 vCPUs (AMD EPYC).", "r²SCAN single point with band energies (8 atoms, 338 k-points, bands at 320 k-points): 15 s on 16 vCPUs (AMD EPYC).", "BoltzTraP2, band interpolation and Boltzmann transport, 2 runs (8 atoms): 5 s (4 bands, 58 irreducible k-points) and 6 s (5 bands, 144 irreducible k-points) on 4 vCPUs (Intel Xeon).", "Together these used 7.1 vCPU-minutes."]}}